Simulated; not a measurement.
{"material": "amorphous Hf₅₇Si₂₆Al₁₇ oxide", "family": "amorphous high-κ oxides", "design": {"base": "Hf", "second": "Si", "second_percent": 26, "third": "Al", "third_percent": 17, "fourth": null, "fourth_percent": 0, "nitrogen": 0}, "nominal_atomic_percent": {"Al": 5.83, "Hf": 19.55, "O": 65.69, "Si": 8.92}, "method": "One cell of this glass, which learned potentials quenched from the melt and DFT then relaxed. One cell's values scatter about the glass's. Springs kept the hot anions from pairing. So fast a quench leaves more disorder than a real glass has, and the composition may really crystallise or unmix. VASP then calculated the cells in r²SCAN+rVV10 at one k-point, without spin. A cell counts as relaxed if no force is over 0.15 eV/Å. A learned potential proposes how the ions follow a strain or a field, and directions in which it slides are pinned. That can leave one cell's modulus a fifth too high. The moduli are Voigt's averages, an upper bound. Neighbours are counted within 1.32 times the cation's usual distance to its three nearest anions, and their means are over the cations. The mean bond length averages each kind of bond's median. The formation energy is from the elements' crystals and molecules, whose runs had their own cutoff and k-meshes, with no correction. The electrons' responses are plain r²SCAN's. The spectrum is of independent electrons on a finer mesh, with the empty bands raised by HSE06's shift. Tauc's line is fitted where α is 30,000 to 200,000 per cm, and no gap is given where it ends well below the cells' lowest transitions. The index is at 633 nm, from ε∞ in a finite field, with that spectrum's dispersion.", "check_against_measurements": {"summary": "Against measurements on dense films and bulk glasses of oxides and oxynitrides, this method's mean error, and its root-mean-square error in a change, were: density 1% low and 5% (45 cases); Young's modulus 18% low and 21% (29 cases); index 1% high and 3% (34 cases); dielectric constant κ 3% low and 37% (76 cases); Tauc gap 13% low and 23% (31 cases, and 1 with no value). Over amorphous materials of all sorts, they were 1% high and 2% for 50 bond lengths, and 1% high and 13% for 53 coordination numbers. No formation energy or thermal conductivity was compared.", "properties": {"density": {"bar": "met", "least_change_taken_as_resolved": "12%"}, "Young's modulus": {"bar": "missed, with an error in a change of 21% (23% among films), against a bar of 11% and 64% for predicting no change", "least_change_taken_as_resolved": "26%"}, "refractive index": {"bar": "missed, with an error in a change of 4.1% among films, against a bar of 3.5% and 19% for predicting no change", "least_change_taken_as_resolved": "7%"}, "dielectric constant κ": {"bar": "missed, with an error in a change of 37% (45% among films), against a bar of 15% and 90% for predicting no change", "least_change_taken_as_resolved": "57%"}, "Tauc gap": {"bar": "missed, with an error in a change of 23%, against a bar of 9% and 39% for predicting no change", "least_change_taken_as_resolved": "26%"}, "mean bond length": {"bar": "missed, with an error in a change of 2.7% among films, against a bar of 2% and 22% for predicting no change", "least_change_taken_as_resolved": "4%"}, "mean coordination number": {"bar": "missed, with an error in a change of 13% (15% among films), against a bar of 10% and 69% for predicting no change", "least_change_taken_as_resolved": "17%"}}}, "atoms_in_the_cell": {"Al": 6, "Hf": 19, "O": 65, "Si": 9}, "density_g_per_cm3": 6.244, "youngs_modulus_gpa": 105.877, "mean_coordination": 5.294, "mean_bond_length_angstrom": 1.971, "formation_energy_ev_per_atom": -3.394, "static_dielectric_constant": 11.307, "refractive_index": 1.835, "tauc_gap_ev": 5.693, "bulk_modulus_gpa": 94.935, "shear_modulus_gpa": 40.284, "electronic_dielectric_constant": 3.289, "hse06_gap_between_levels_at_gamma_ev": 5.49, "failures": [], "structure_from_the_learned_potential": {"cubic_cell_side_angstrom": 10.943, "positions_angstrom": {"Al": [[7.345, 3.802, 9.875], [5.528, 9.122, 4.405], [3.439, 4.848, 5.261], [2.581, 4.922, 2.038], [5.085, 10.826, 1.758], [7.907, 1.23, 4.822]], "Hf": [[2.472, 10.8, 5.573], [6.076, 0.777, 9.404], [9.061, 4.178, 6.686], [9.652, 1.097, 10.4], [4.739, 4.4, 10.778], [7.425, 2.309, 1.795], [8.778, 9.327, 8.856], [3.908, 9.214, 9.953], [5.047, 7.227, 2.158], [0.314, 9.057, 0.159], [10.178, 0.977, 6.857], [2.167, 1.132, 9.383], [6.29, 7.292, 9.878], [9.964, 6.621, 4.812], [10.936, 2.978, 2.352], [7.758, 5.384, 1.902], [1.183, 9.072, 7.902], [9.839, 6.11, 9.119], [2.614, 7.57, 4.491]], "O": [[8.752, 10.85, 5.678], [0.685, 5.224, 9.211], [9.76, 6.117, 7.105], [5.933, 2.783, 9.501], [10.874, 2.975, 6.859], [6.239, 5.313, 9.63], [10.723, 8.038, 9.19], [2.603, 4.752, 0.087], [2.355, 3.05, 9.036], [10.58, 1.532, 1.121], [0.656, 4.964, 1.948], [2.186, 10.804, 7.66], [9.406, 5.663, 0.328], [8.132, 0.339, 9.078], [5.953, 9.468, 9.76], [5.123, 4.497, 5.202], [6.788, 3.684, 3.233], [4.359, 5.367, 1.64], [0.611, 0.484, 5.636], [5.15, 7.302, 8.164], [9.583, 8.387, 5.495], [0.381, 2.516, 4.195], [0.048, 1.312, 8.967], [8.59, 2.287, 6.095], [2.174, 3.816, 5.776], [2.266, 3.129, 2.275], [6.523, 6.112, 3.383], [0.378, 7.289, 0.932], [3.256, 6.358, 6.317], [3.696, 1.391, 5.866], [5.522, 9.379, 2.636], [2.922, 7.779, 2.285], [7.716, 9.023, 7.262], [4.37, 2.727, 0.715], [3.437, 5.335, 8.771], [8.632, 4.327, 8.696], [2.832, 5.555, 3.757], [10.31, 10.046, 7.746], [4.651, 7.612, 4.22], [3.91, 0.968, 2.509], [1.938, 8.776, 6.076], [10.522, 4.679, 5.146], [9.105, 3.745, 2.143], [6.321, 0.775, 0.876], [4.519, 7.569, 0.02], [5.821, 0.747, 7.463], [1.157, 9.836, 1.731], [6.78, 6.946, 0.988], [0.712, 7.126, 4.205], [4.074, 0.318, 9.588], [1.744, 9.791, 9.894], [8.287, 2.467, 10.767], [8.34, 1.297, 3.154], [2.197, 1.33, 0.395], [9.448, 6.396, 2.766], [8.252, 7.455, 9.48], [2.696, 9.697, 3.787], [4.67, 10.077, 5.617], [6.196, 1.123, 4.867], [2.775, 7.893, 8.57], [7.193, 8.971, 4.685], [3.673, 9.892, 0.977], [7.763, 5.003, 5.379], [6.747, 4.124, 0.702], [9.57, 10.017, 10.793]], "Si": [[10.488, 6.072, 1.498], [3.17, 1.994, 1.505], [6.458, 4.782, 4.399], [2.116, 4.58, 9.478], [2.617, 9.389, 2.18], [3.701, 6.703, 7.868], [8.285, 9.275, 5.779], [5.156, 0.694, 6.003], [0.67, 3.472, 5.465]]}}, "structure_relaxed_by_dft": {"cubic_cell_side_angstrom": 10.882, "positions_angstrom": {"Al": [[7.268, 3.802, 9.791], [5.527, 9.104, 4.382], [3.423, 4.789, 5.293], [2.613, 4.879, 2.074], [4.945, 10.652, 1.658], [7.849, 1.249, 4.647]], "Hf": [[2.443, 10.749, 5.582], [6.181, 0.721, 9.338], [8.953, 4.141, 6.622], [9.624, 1.137, 10.363], [4.724, 4.31, 10.688], [7.005, 2.299, 1.67], [8.522, 9.272, 8.813], [3.662, 9.07, 9.78], [5.017, 7.229, 2.174], [0.19, 9.003, 0.151], [9.92, 0.969, 6.957], [2.236, 1.077, 9.303], [6.293, 7.316, 9.915], [9.898, 6.531, 4.826], [0.013, 2.981, 2.383], [7.769, 5.353, 1.944], [1.038, 9.043, 7.802], [9.823, 6.051, 9.059], [2.605, 7.528, 4.491]], "O": [[8.736, 10.829, 5.511], [0.701, 5.085, 9.171], [9.783, 6.037, 7.028], [5.792, 2.769, 9.544], [10.713, 2.941, 6.872], [6.104, 5.342, 9.535], [10.609, 7.975, 9.183], [2.619, 4.394, 0.052], [2.411, 2.948, 8.761], [10.753, 1.659, 0.983], [0.726, 4.931, 1.943], [2.377, 10.572, 7.698], [9.416, 5.654, 0.305], [8.279, 0.586, 8.723], [6.588, 9.456, 9.627], [5.123, 4.459, 5.254], [6.771, 3.737, 3.217], [4.265, 5.453, 1.491], [0.621, 0.472, 5.938], [4.815, 7.615, 8.377], [9.618, 8.363, 5.416], [0.404, 2.354, 4.213], [0.154, 1.235, 8.968], [8.441, 2.318, 5.961], [2.09, 3.824, 5.788], [2.348, 3.102, 2.372], [6.44, 6.118, 3.354], [0.451, 7.26, 0.95], [3.276, 6.315, 6.344], [3.657, 1.42, 5.843], [5.455, 9.294, 2.595], [2.859, 7.744, 2.32], [7.664, 8.992, 7.089], [4.745, 2.841, 1.22], [3.443, 5.291, 8.784], [8.548, 4.283, 8.645], [2.938, 5.506, 3.757], [10.141, 9.954, 7.72], [4.631, 7.607, 4.25], [3.938, 0.881, 2.584], [1.904, 8.702, 6.046], [10.385, 4.528, 5.039], [9.107, 3.765, 2.135], [6.152, 0.635, 0.724], [4.573, 7.776, 0.102], [5.798, 0.828, 7.415], [1.01, 9.797, 1.737], [6.783, 6.933, 0.991], [0.754, 6.909, 4.258], [4.206, 0.079, 9.5], [1.656, 9.741, 9.873], [8.089, 2.355, 10.714], [8.117, 1.322, 2.932], [2.616, 1.51, 0.297], [9.443, 6.394, 2.751], [8.183, 7.291, 9.279], [2.582, 9.668, 3.787], [4.655, 10.04, 5.602], [6.141, 1.117, 4.783], [2.418, 7.687, 8.587], [7.217, 8.93, 4.518], [3.482, 9.843, 0.949], [7.745, 5.119, 5.317], [6.779, 4.207, 0.636], [9.417, 10.041, 10.712]], "Si": [[10.487, 6.037, 1.497], [3.358, 2.048, 1.638], [6.41, 4.814, 4.393], [2.125, 4.412, 9.375], [2.48, 9.346, 2.181], [3.542, 6.691, 7.91], [8.298, 9.244, 5.633], [5.127, 0.731, 5.959], [0.613, 3.367, 5.466]]}}, "run_times": ["melt and quench on the learned potential PET-MAD-S 1.6 (with VASP's single points, to correct its pressure), 6 runs (99 to 102 atoms): 5,578 to 7,244 s each on 4 vCPUs (AMD EPYC).", "r²SCAN+rVV10 relaxation in VASP, 6 runs (99 to 102 atoms): 221 to 724 s each on 16 vCPUs (AMD EPYC, Intel Xeon).", "r²SCAN response to a field in VASP, 4 runs (99 to 102 atoms): 1,252 to 2,343 s each on 16 vCPUs (AMD EPYC).", "r²SCAN+rVV10 force constants in VASP, 4 runs (99 to 102 atoms): 598 to 960 s each on 16 vCPUs (AMD EPYC).", "r²SCAN+rVV10 elastic constants in VASP, 6 runs (99 to 102 atoms): 812 to 1,146 s each on 16 vCPUs (AMD EPYC, Intel Xeon).", "HSE06 levels in VASP, 4 runs (99 to 102 atoms): 157 to 244 s each on 16 vCPUs (AMD EPYC, Intel Xeon).", "r²SCAN optical spectrum in VASP, 4 runs (99 to 102 atoms): 446 to 783 s each on 16 vCPUs (AMD EPYC, Intel Xeon)."]}